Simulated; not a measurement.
{"formula": "TaNb4Sn", "space_group": "C2/m", "property": "optical response and colour of a metal", "method": {"name": "r²SCAN", "program": "dft", "known_error": "In our tests on 21 metals, its reflectance near 633 nm missed the measured one by 4 percentage points in the median, but by 19 to 28 in copper, TiN and AuAl₂, and in an earlier test by 38 in VN."}, "notes": ["The spectrum is that of independent particles, without local fields or spin–orbit coupling. The free electrons' damping isn't calculated, but taken as 0.1 eV. The transitions between bands are smeared by 0.1 eV, and their lifetimes, which would smooth peaks and dips, are left out.", "A reflectance is a flat surface's at normal incidence, and the colour is that of its mirror reflection in daylight. They and ε are means over polarisations. The film is free-standing and has that mean ε, and the sunlight is AM1.5G. The sphere is far smaller than the wavelength, and a value for a range is a mean over photon energy. The dip is the lowest clear local minimum from 390 to 750 nm, and its place is only rough.", "The lowest plasmon is taken as the first energy at which ε₁ rises through zero with an ε₂ under 2, or under 5 if that zero is sharp. The strongest peak of energy loss can lie far higher. Over 8 eV ε₁ often grazes zero, so the plasmon can be many eV wide, and another zero could have counted. Its energy hasn't been tested against measurement."], "structure": {"cell": {"a": 10.142, "b": 3.467, "c": 6.654, "beta": 106.94}, "sites": [["Ta", "2a", 0, 0, 0], ["Nb", "4i", 0.3234, 0, 0.677], ["Nb", "4i", 0.3356, 0, 0.164], ["Sn", "2c", 0, 0, 0.5]], "relaxed_in": "r²SCAN", "starting_structure": "a calculated one from the Alexandria database"}, "values": {"unscreened_plasma_energy_of_free_electrons_eV": 3.93, "least_unscreened_plasma_energy_over_polarisations_eV": 2.99, "polarisation_of_plasmon_and_onset": "in the direction in which the crystal conducts best", "lowest_plasmon_eV": 19.99, "interband_onset_eV": null, "reflectance_percent": {"450 nm": 51, "550 nm": 56, "633 nm": 56, "650 nm": 56}, "permittivity_at_633_nm": {"ε1": 1.6, "ε2": 25}, "dip_in_reflectance": {"wavelength_nm": 400, "reflectance_percent": 51}, "interband_ε2": {"0.5 eV": 88, "0.75 eV": 61, "1 eV": 43, "1.25 eV": 35, "1.5 eV": 29, "2 eV": 25, "3 eV": 19, "5 eV": 15}, "colour_CIELAB": {"L*": 79, "a*": 0, "b*": 4, "C*": 4}, "sunlight_absorbed_by_an_opaque_piece_percent": 39, "daylight_through_a_10_nm_film_percent": 19, "width_of_hyperbolic_range_eV": 0.0, "absorption_of_a_small_sphere_in_water_um2_per_um3": {"400 to 700 nm": 12, "700 to 1350 nm": 4.4}, "mean_interband_ε2_from_800_to_2500_nm": 48}, "ground_state": {"method": "r²SCAN", "program": "dft", "energy_above_hull_meV_per_atom": 118, "magnetic_order": "none"}, "notes_on_the_results": {"notes": ["The free electrons' plasma energy is 3.93 eV (4.6 along b, 4.0 at 27° from c and 3.0 at 44° from a). The plasmon is given for light polarised in the direction in which the crystal conducts best. That polarisation's ε₁ first rises through zero at 1.67 eV, but with an ε₂ of 24 that is too damped to count as a plasmon. The lowest zero that is sharp, or has little loss, is the plasmon at 19.99 eV.", "For light polarised in the direction in which the crystal conducts best, the ε₂ of the transitions between bands is already over 1 at 0.3 eV, the lowest energy that is looked at, so no onset is given. A clear window, in which it stays under 1 just above the plasmon, is looked for only where the plasmon lies under 5 eV.", "At 633 nm, by axis, ε is −0.29 + 27i at 25° from a, 2.0 + 24i along b and 3.0 + 24i at 42° from c. Depending on the polarisation, the reflectance runs from 55 to 59%, a contrast of 4 points.", "The absorption of a small sphere of it in water has no strong, clear peak between 0.5 and 5 eV, but rises to 36 μm² per μm³ by 5 eV. The sphere's plasmon needs ε₁ near −3.5 and a small ε₂.", "From 1.50 eV to 2.70 eV, ε₁ is negative for one polarisation and positive for another, and that is the widest of several such stretches. But to count as hyperbolic it has to be larger in size than ε₂ in both, and no such range is 0.05 eV wide. Within that stretch it comes nearest at 1.79 eV, where ε is −2.2 + 27i at 6° from a and 2.2 + 26i nearly perpendicular to the ab plane."]}, "run_times": {"this_property": ["r²SCAN single point with independent-particle optics (6 atoms, 648 k-points, 324-point k-mesh for the optics, 100 bands, k·p interpolation between the k-points): 2.8 min on 4 vCPUs (Intel Xeon)."]}}